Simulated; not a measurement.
{"formula": "MgCd4O5", "space_group": "I-4", "property": "effective masses", "method": {"name": "r²SCAN without spin–orbit coupling or phonons, as the bare bands' conductivity masses, averaged over each edge's carriers at 300 K", "program": "The DFT code and BoltzTraP2 26.3.1"}, "notes": ["A carrier's mass is the harmonic mean over directions.", "The distance to the next band is the least at one k-point, among the states within 0.1 eV of the edge.", "The remaining notes are on the crystal's structure and ground state.", "Another structure of this formula, one from Alexandria in space group I4/m, lies 56 meV per atom below the crystal.", "The gap of an oxide of Zn, Cd, In or tetravalent Sn in r²SCAN is often half the real one."], "caution": "Some of these results are doubtful; see the notes after them.", "structure": {"cell": {"a": 7.829, "c": 4.982}, "sites": [["Mg", "2a", 0, 0, 0], ["Cd", "8g", 0.1029, 0.2948, 0.5019], ["O", "2c", 0, 0.5, 0.25], ["O", "8g", 0.0898, 0.8146, 0.7725]], "relaxed_in": "r²SCAN", "starting_structure": "a calculated one, made by putting other elements into a structure from the Materials Project or the Crystallography Open Database and relaxing it with the learned potential PET-OMat"}, "values": {"electron_mass_mₑ": 0.17, "electron_masses_by_direction_mₑ": {"in the ab plane": 0.17, "along c": 0.17}, "electron_density_of_states_mass_mₑ": 0.16, "effective_density_of_conduction_states_at_300_K_per_cm3": 1.6e+18, "conduction_bottom_at": "Γ", "distance_to_the_next_conduction_band_eV": "over 5", "hole_mass_mₑ": 2.3, "hole_masses_by_direction_mₑ": {"in the ab plane": 2.3, "along c": 2.3}, "hole_density_of_states_mass_mₑ": 4.6, "effective_density_of_valence_states_at_300_K_per_cm3": 2.5e+20, "valence_top_at": "Γ", "distance_to_the_next_valence_band_eV": 0.0}, "ground_state": {"method": "r²SCAN", "program": "dft", "energy_above_hull_meV_per_atom": 102, "magnetic_order": "none"}, "notes_on_the_results": {"notes": ["Electrons, whose edge lies at Γ: 0.17 mₑ in the ab plane and 0.17 along c, with a harmonic mean of 0.17. Their density-of-states mass, with all bands and valleys, is 0.16 mₑ. At the edge's own wavevector, the next band lies 5.45 eV higher. Among the states within 0.1 eV of the edge, that vertical distance falls to about 5.23 eV.", "Two bands meet at the valence top.", "The gap of these bands, 0.68 eV, is well under HSE06's with spin–orbit coupling, 1.61, so a light band's mass is probably too light."], "on_the_method": {"known_error": "These bands' gap is far from HSE06's, which our tests don't cover, and a light band's mass can then be off by a factor of two or more."}}, "run_times": {"this_property": ["r²SCAN single point with band energies, 2 runs (10 atoms, 160 k-points): 12 s (bands at 50 k-points) and 16 s (bands at 73 k-points) on 4 vCPUs (AMD EPYC).", "r²SCAN single point with band energies, 4 runs (10 atoms, 160 k-points): from 10 s (bands at 280 k-points) to 17 s (bands at 320 k-points) on 16 vCPUs (AMD EPYC), summing to 48 s.", "BoltzTraP2, band interpolation and Boltzmann transport (10 atoms, 4 bands, 645 irreducible k-points): 26 s on 4 vCPUs (AMD EPYC).", "Together these used 16 vCPU-minutes."]}}